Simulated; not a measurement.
{"formula": "KPdF6", "space_group": "R-3m", "property": "orbital make-up of the electronic states", "method": {"name": "r²SCAN, with Löwdin's projections of the states", "program": "our DFT code", "known_error": "In our tests on 61 crystals, our DFT code and VASP agreed within 0.05 eV on a centre and 1 point on a share nine times in ten, but another choice of orbitals often changes a share by 10 to 60% of itself, and typically moves a centre by 0.1 eV, or by 0.3 for an early metal's d and 0.7 for a metal's p."}, "notes": ["Our DFT code projects the states on free atoms' orbitals, made orthogonal by Löwdin's method, and our own script averages over energy, so counts and shares are approximate.", "A shell's centre is the mean energy of the middle 80% of its filled states, over all its element's atoms, and its marks are the means around their 10% and 90% points. Its count includes its share of the bonds, so a formally empty shell has one too.", "What a shell has below the lowest energy that is counted, as in the 2s bands of N, O and F, is left out, so its count can be short.", "Energies are from the Fermi level, and states are counted down to −12 eV, or −17 for K 3p. A shell may have gaps between its marks, so its centre is a mean and needn't be a level. Weight in a distant band can pull a mark far out, and the centre too.", "Densities of states are of both spins, and are converged to about 5%, except beside narrow peaks and in dips. Those at the Fermi level are averaged over about 0.1 eV, so beside a steep edge they take in its tail.", "The empty d shell of K isn't projected on, though those of Ca, Sr and Ba are. So the other atoms' figures take in part of that weight, and can read up to about a fifth higher than they would beside one of those three.", "The rest of the states lies in shells that aren't named, such as most elements' outer s, or in no orbital, as between the atoms. Most metals' empty p shells aren't projected on, so their neighbours' counts and shares take in part of that weight.", "The remaining notes are on the crystal's structure and ground state.", "Without a U, r²SCAN can turn an insulating oxide or halide with moments into a metal.", "r²SCAN can give a metal moments that are too large, or that the real one lacks, and can choose the wrong order."], "caution": "The crystal's structure or ground state is in some doubt; see the notes after the results.", "structure": {"cell": {"a": 7.453, "c": 7.222}, "sites": [["K", "3a", 0, 0, 0], ["Pd", "3b", 0, 0, 0.5], ["F", "18h", 0.1173, 0.8827, 0.6539]], "relaxed_in": "r²SCAN", "starting_structure": "a calculated one, made by putting other elements into a structure from the Materials Project or the Crystallography Open Database and relaxing it with the learned potential PET-OMat"}, "values": {"filled_shells": {"K 3p": {"electrons_per_atom": 6.0, "centre_eV": -9.49, "lower_mark_eV": -9.6, "upper_mark_eV": -9.4}, "Pd 4d": {"electrons_per_atom": 7.3, "centre_eV": -4.32, "lower_mark_eV": -6.0, "upper_mark_eV": -0.3}, "F 2p": {"electrons_per_atom": 5.5, "centre_eV": -2.3, "lower_mark_eV": -5.0, "upper_mark_eV": -0.8}}, "states_at_the_fermi_level_per_eV_per_atom": 0.48, "mean_states_per_eV_per_atom_in_ranges_from_the_fermi_level": {"−1.5 to 0 eV": 0.95, "−0.3 to 0 eV": 0.8, "0 to 0.3 eV": 0.42, "0 to 1.5 eV": 0.083}, "shares_at_the_fermi_level_percent": {"F 2p": 63, "Pd 4d": 35, "the rest": 2}, "states_at_the_fermi_level_per_eV_per_atom_of_its_element": {"Pd 4d": 1.35, "F 2p": 0.4}}, "ground_state": {"method": "r²SCAN", "program": "our DFT code", "energy_above_hull_meV_per_atom": 0, "magnetic_order": "ferromagnetic"}, "notes_on_the_results": {"notes": ["Within 1.5 eV of the Fermi level the density of states, per eV and atom and averaged over about 0.1 eV, is highest (1.98) at −1.40 eV. It stays above half of that from −2.18 to −1.12 eV, which reaches beyond those 1.5 eV. Within 1.5 eV of the Fermi level it is lowest (0.000) at +1.45 eV.", "The remaining notes are on the crystal's structure and ground state.", "The Pd ions lie on a symmetry axis and, by a rough count from the net moment, may have their d level partly filled. Uniform strains that split it led to no clearly lower state, but no run started from a Jahn–Teller distortion that alternates from ion to ion. So r²SCAN could have missed a gap that needs such a distortion, or an order of the orbitals or charges."]}, "run_times": {"this_property": ["Our DFT code, r²SCAN single point with density of states (8 atoms, 8×8×8 k-mesh, 14×14×14 k-mesh for the density of states, spin-polarised): 25 s on 16 vCPUs (Intel Xeon)."]}}